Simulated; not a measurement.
{"formula": "C16H13ClFN3O2S", "space_group": "P-1", "property": "electric field gradients and quadrupole couplings", "method": {"name": "r²SCAN+rVV10", "program": "dft", "known_error": "In our tests on 74 crystals, 83 quadrupole couplings of various elements lay typically 10% from the measured ones, and within 25% four times in five, though small ones can be far off."}, "notes": ["The gradients are for atoms at rest. Vzz is the tensor's principal value of largest size. A coupling is the size of eQVzz/h, for the isotope's tabulated quadrupole moment Q (Stone, IAEA, INDC(NDS)-0833, 2021). A site's number counts its element's sites in the structure's order.", "Our tests had no ²H, and no ¹⁴N in a molecule. Where water or a CH₃, NH₃ or NH₄ group turns, a measured coupling is an average, and can be far smaller."], "caution": "Some of these results are doubtful; see the notes after them.", "values": {"sites": {"C1": {"Vzz_1e21_V_per_m2": 4.09, "asymmetry": 0.13}, "C2": {"Vzz_1e21_V_per_m2": 2.66, "asymmetry": 0.17}, "C3": {"Vzz_1e21_V_per_m2": 3.46, "asymmetry": 0.04}, "C4": {"Vzz_1e21_V_per_m2": 3.17, "asymmetry": 0.26}, "C5": {"Vzz_1e21_V_per_m2": 2.28, "asymmetry": 0.37}, "C6": {"Vzz_1e21_V_per_m2": 1.44, "asymmetry": 0.73}, "C7": {"Vzz_1e21_V_per_m2": -2.94, "asymmetry": 0.09}, "C8": {"Vzz_1e21_V_per_m2": 3.75, "asymmetry": 0.64}, "C9": {"Vzz_1e21_V_per_m2": 2.12, "asymmetry": 0.93}, "C10": {"Vzz_1e21_V_per_m2": 3.81, "asymmetry": 0.21}, "C11": {"Vzz_1e21_V_per_m2": 2.58, "asymmetry": 0.29}, "C12": {"Vzz_1e21_V_per_m2": 2.58, "asymmetry": 0.06}, "C13": {"Vzz_1e21_V_per_m2": 2.83, "asymmetry": 0.13}, "C14": {"Vzz_1e21_V_per_m2": -4.45, "asymmetry": 0.79}, "C15": {"Vzz_1e21_V_per_m2": 2.96, "asymmetry": 0.13}, "C16": {"Vzz_1e21_V_per_m2": 2.55, "asymmetry": 0.18}, "H1": {"Vzz_1e21_V_per_m2": 2.71, "asymmetry": 0.08, "isotope": "2H", "quadrupole_coupling_size_MHz": 0.187, "highest_NQR_line_MHz": 0.144}, "H2": {"Vzz_1e21_V_per_m2": 2.88, "asymmetry": 0.07, "isotope": "2H", "quadrupole_coupling_size_MHz": 0.199, "highest_NQR_line_MHz": 0.153}, "H3": {"Vzz_1e21_V_per_m2": 2.76, "asymmetry": 0.08, "isotope": "2H", "quadrupole_coupling_size_MHz": 0.191, "highest_NQR_line_MHz": 0.147}, "H4": {"Vzz_1e21_V_per_m2": 2.86, "asymmetry": 0.06, "isotope": "2H", "quadrupole_coupling_size_MHz": 0.198, "highest_NQR_line_MHz": 0.152}, "H5": {"Vzz_1e21_V_per_m2": 2.87, "asymmetry": 0.05, "isotope": "2H", "quadrupole_coupling_size_MHz": 0.198, "highest_NQR_line_MHz": 0.151}, "H6": {"Vzz_1e21_V_per_m2": 2.89, "asymmetry": 0.09, "isotope": "2H", "quadrupole_coupling_size_MHz": 0.2, "highest_NQR_line_MHz": 0.154}, "H7": {"Vzz_1e21_V_per_m2": 2.74, "asymmetry": 0.07, "isotope": "2H", "quadrupole_coupling_size_MHz": 0.189, "highest_NQR_line_MHz": 0.145}, "H8": {"Vzz_1e21_V_per_m2": 2.66, "asymmetry": 0.05, "isotope": "2H", "quadrupole_coupling_size_MHz": 0.184, "highest_NQR_line_MHz": 0.14}, "H9": {"Vzz_1e21_V_per_m2": 2.8, "asymmetry": 0.07, "isotope": "2H", "quadrupole_coupling_size_MHz": 0.193, "highest_NQR_line_MHz": 0.149}, "H10": {"Vzz_1e21_V_per_m2": 2.63, "asymmetry": 0.07, "isotope": "2H", "quadrupole_coupling_size_MHz": 0.182, "highest_NQR_line_MHz": 0.139}, "H11": {"Vzz_1e21_V_per_m2": 2.91, "asymmetry": 0.05, "isotope": "2H", "quadrupole_coupling_size_MHz": 0.201, "highest_NQR_line_MHz": 0.153}, "H12": {"Vzz_1e21_V_per_m2": 2.83, "asymmetry": 0.07, "isotope": "2H", "quadrupole_coupling_size_MHz": 0.196, "highest_NQR_line_MHz": 0.15}, "H13": {"Vzz_1e21_V_per_m2": 2.87, "asymmetry": 0.06, "isotope": "2H", "quadrupole_coupling_size_MHz": 0.198, "highest_NQR_line_MHz": 0.151}, "O1": {"Vzz_1e21_V_per_m2": 11.8, "asymmetry": 0.16, "isotope": "17O", "quadrupole_coupling_size_MHz": 7.32, "highest_NQR_line_MHz": 2.19}, "O2": {"Vzz_1e21_V_per_m2": 11.3, "asymmetry": 0.08, "isotope": "17O", "quadrupole_coupling_size_MHz": 7.01, "highest_NQR_line_MHz": 2.1}, "N1": {"Vzz_1e21_V_per_m2": -11.5, "asymmetry": 0.14, "isotope": "14N", "quadrupole_coupling_size_MHz": 5.68, "highest_NQR_line_MHz": 4.46}, "N2": {"Vzz_1e21_V_per_m2": -9.91, "asymmetry": 0.09, "isotope": "14N", "quadrupole_coupling_size_MHz": 4.9, "highest_NQR_line_MHz": 3.78}, "N3": {"Vzz_1e21_V_per_m2": -9.97, "asymmetry": 0.2, "isotope": "14N", "quadrupole_coupling_size_MHz": 4.93, "highest_NQR_line_MHz": 3.95}, "S": {"Vzz_1e21_V_per_m2": 4.04, "asymmetry": 0.16, "isotope": "33S", "quadrupole_coupling_size_MHz": 6.78, "highest_NQR_line_MHz": 3.4}, "Cl": {"Vzz_1e21_V_per_m2": 38.1, "asymmetry": 0.04, "Vzz_axis": "towards a neighbouring C", "isotope": "35Cl", "quadrupole_coupling_size_MHz": 75.3, "highest_NQR_line_MHz": 37.7}, "F": {"Vzz_1e21_V_per_m2": 27.4, "asymmetry": 0.17}}}, "structure": {"cell": {"a": 6.786, "b": 8.694, "c": 13.09, "alpha": 96.96, "beta": 88.46, "gamma": 95.11}, "sites": [["C", "2i", 0.1694, 0.3308, 0.0025], ["C", "2i", 0.1562, 0.0096, 0.3025], ["C", "2i", 0.1573, 0.9744, 0.1958], ["C", "2i", 0.1849, 0.1626, 0.3454], ["C", "2i", 0.1864, 0.0914, 0.1329], ["C", "2i", 0.2141, 0.2845, 0.2838], ["C", "2i", 0.2148, 0.2466, 0.1756], ["C", "2i", 0.2234, 0.5742, 0.2673], ["C", "2i", 0.237, 0.4447, 0.3328], ["C", "2i", 0.288, 0.6498, 0.5678], ["C", "2i", 0.3055, 0.8039, 0.6247], ["C", "2i", 0.313, 0.8155, 0.7322], ["C", "2i", 0.3167, 0.9394, 0.5758], ["C", "2i", 0.3324, 0.9616, 0.787], ["C", "2i", 0.3374, 0.0842, 0.6334], ["C", "2i", 0.3455, 0.0968, 0.7404], ["H", "2i", 0.0154, 0.2824, 0.0041], ["H", "2i", 0.1281, 0.9177, 0.3515], ["H", "2i", 0.179, 0.4398, 0.9694], ["H", "2i", 0.1363, 0.8549, 0.1608], ["H", "2i", 0.1809, 0.1933, 0.428], ["H", "2i", 0.1904, 0.062, 0.0503], ["H", "2i", 0.26, 0.2506, 0.956], ["H", "2i", 0.2857, 0.55, 0.6112], ["H", "2i", 0.3056, 0.7127, 0.7719], ["H", "2i", 0.2893, 0.6842, 0.3058], ["H", "2i", 0.3117, 0.9291, 0.4928], ["H", "2i", 0.3481, 0.1891, 0.5955], ["H", "2i", 0.3599, 0.2088, 0.7868], ["O", "2i", 0.3331, 0.6362, 0.0771], ["O", "2i", 0.4465, 0.4893, 0.8163], ["N", "2i", 0.2403, 0.3618, 0.1082], ["N", "2i", 0.2622, 0.4735, 0.4313], ["N", "2i", 0.2748, 0.6284, 0.4689], ["S", "2i", 0.3574, 0.5289, 0.1499], ["Cl", "2i", 0.0293, 0.4065, 0.7582], ["F", "2i", 0.3388, 0.9731, 0.8906]], "relaxed_in": "r²SCAN+rVV10", "starting_structure": "a measured one from the Crystallography Open Database"}, "ground_state": {"method": "r²SCAN+rVV10", "program": "dft", "energy_above_hull_meV_per_atom": 350, "magnetic_order": "none"}, "notes_on_the_results": {"notes": ["By Löwdin's projections, Cl's p orbital along the axis of Vzz holds 1.24 electrons, and the two across it 1.95 each on average. These counts move charge from anions to cations, so they compare only between sites with like neighbours, and to about 0.03 electron. In our tests such counts followed large changes of a gradient, but not always those of about 10%.", "Where the asymmetry is near 1, Vzz's sign and axis say little.", "The remaining notes are on the crystal's structure and ground state.", "Its volume ends 7% smaller than in the measured structure from which it began. The calculation leaves out thermal and zero-point expansion.", "In our tests on crystals of molecules, so narrow a gap in r²SCAN+rVV10 was typically 25 to 40% narrower than HSE06's, which may itself be too narrow."]}, "run_times": {"this_property": ["r²SCAN+rVV10 single point with electric field gradients (74 atoms, 60 k-points): 82 s on 16 vCPUs (Intel Xeon).", "r²SCAN+rVV10 single point (74 atoms, 60 k-points): 93 s on 16 vCPUs (Intel Xeon).", "Together these used 47 vCPU-minutes."]}}